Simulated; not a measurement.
{"formula": "Zr3NiRhIrAl3", "space_group": "P-6", "property": "electric field gradients and quadrupole couplings", "method": {"name": "r²SCAN", "program": "our DFT code", "known_error": "These runs use's own PAW data, which differ from the ground state's."}, "notes": ["The gradients are for atoms at rest. Vzz is the tensor's principal value of largest size. A coupling is the size of eQVzz/h, for the isotope's tabulated quadrupole moment Q (Stone, IAEA, INDC(NDS)-0833, 2021).", "Spin–orbit coupling is left out, which can move the gradients at and beside Ir. In our tests it moved some heavy elements' by next to nothing, and Bi's in Bi₂Se₃ by over half."], "caution": "Some of these results are doubtful; see the notes after them.", "values": {"sites": {"Zr": {"Vzz_1e21_V_per_m2": 5.52, "asymmetry": 0.41, "isotope": "91Zr", "quadrupole_coupling_size_MHz": 23.5, "highest_NQR_line_MHz": 6.84}, "Ni": {"Vzz_1e21_V_per_m2": 2.68, "asymmetry": 0.0, "isotope": "61Ni", "quadrupole_coupling_size_MHz": 10.5, "highest_NQR_line_MHz": 5.25}, "Rh": {"Vzz_1e21_V_per_m2": 17.4, "asymmetry": 0.0}, "Ir": {"Vzz_1e21_V_per_m2": 45.2, "asymmetry": 0.0, "Vzz_axis": "along c", "isotope": "191Ir", "quadrupole_coupling_size_MHz": 892, "highest_NQR_line_MHz": 446}, "Al": {"Vzz_1e21_V_per_m2": 0.89, "asymmetry": 0.55, "isotope": "27Al", "quadrupole_coupling_size_MHz": 3.17, "highest_NQR_line_MHz": 0.902}}}, "structure": {"cell": {"a": 7.099, "c": 3.458}, "sites": [["Zr", "3j", 0.4053, 0.0001, 0], ["Ni", "1a", 0, 0, 0], ["Rh", "1d", "1/3", "2/3", 0.5], ["Ir", "1f", "2/3", "1/3", 0.5], ["Al", "3k", -0.0001, 0.7544, 0.5]], "relaxed_in": "r²SCAN", "starting_structure": "a calculated one from the Open Quantum Materials Database"}, "ground_state": {"method": "r²SCAN", "program": "our DFT code", "energy_above_hull_meV_per_atom": 9, "magnetic_order": "none"}, "notes_on_the_results": {"notes": ["By Löwdin's projections in our DFT code, Ir's d orbitals hold 8.01 electrons, and dxy + dx²−y² − (dxz + dyz)/2 − dz² is +0.01, with z along the axis of Vzz. These counts move charge from anions to cations, so they compare only between sites with like neighbours, and to about 0.03 electron. A positive imbalance makes Vzz more positive, but uneven p orbitals, which aren't counted, often outweigh it.", "The gradient at Ir is less sure than the known error says.", "The gradient at Ni is less sure than the known error says. In our repeats of gradients over 0.3 × 10²¹ V/m² that passed our other checks, our DFT code's and VASP's sizes differed by over a quarter at 17 of 48 sites of Ni, against 4% of the sites of most other elements.", "At Zr, Ni, Rh and Al, a coarser mesh of k-points may change the gradient by up to a quarter, or by 0.04 × 10²¹ V/m² where it is small."]}, "run_times": {"this_property": ["Our DFT code, r²SCAN single point with electric field gradients (9 atoms, 3,456 k-points): 78 s on 4 vCPUs (Intel Xeon).", "Our DFT code, r²SCAN single point with electric field gradients on a coarser k-mesh as a check (9 atoms, 1,458 k-points): 54 s on 4 vCPUs (Intel Xeon).", "Our DFT code, r²SCAN single point (9 atoms, 686 k-points): 37 s on 4 vCPUs (AMD EPYC).", "Together these used 11 vCPU-minutes."]}}